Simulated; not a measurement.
{"material": "amorphous SiO₂/largely crystalline HfO₂ with an oxide layer of 75% Ca and 25% Mg", "family": "dipole layers between amorphous silica and largely crystalline hafnia", "design": {"dopant": "Ca", "codopant": "Mg", "share": 25}, "added_cations_1e14_per_cm2": {"Ca": 5.44, "Mg": 1.81}, "method": "Learned potentials made this structure. NEP89 quenched the two films, and PET-MAD relaxed them, and then, with every mass set to 25 u, melted the middle of the stack at 5000 K, held it at 3200 K for 4.5 ps, cooled it to 1400 K in 9 ps and then to 100 K, and relaxed it. r²SCAN at 500 eV (PAW, Γ point, dipole correction) then relaxed it for up to 12 steps, towards 0.12 eV/Å. Atoms tagged 0 stayed where the potentials put them, and those tagged 2 moved as one body. The undoped stacks' and crystalline oxides' values were calculated beforehand in the DFT code, with the same PAW files. A threshold shift is the vacuum step of a blank, which is the same stack with a layer of HfO₂, less this stack's.", "check_against_measurements": "This method missed its check: for six elements, differences between mean shifts were 0.32 V off, where 0.25 was allowed and predicting no change gives 0.44. That supports a large change's direction, and not its size. The other quantities are unchecked. No measured shift was compared for Ca.", "limits": "There is no silicon channel, gate metal or fixed charge, and the layer was put at the interface by hand. The potentials have no explicit long-range electrostatics. PET-MAD's energies favour large dipoles more than r²SCAN's do, so it probably exaggerates differences between layers. The slab's free faces can set its gap. The melt's height is fixed by an assumed volume for each oxide, which the added thickness mostly repeats.", "note": "This is one small glass. Its step scatters from glass to glass by 0.6 to 1.2 V, depending on the layer, so only the mean of many is a prediction. A state's shares are as the DFT code divides it among the atoms, and another division would give other shares.", "zero_of_the_shifts": "The blank only adds HfO₂ to HfO₂, which should shift nothing, yet its vacuum step lies 0.26 ± 0.05 V from that of the stack with no layer, for an unknown cause. So the zero of these shifts is unsure by about that much, and those from the blank were mostly more negative than the measured ones.", "threshold_shift_of_all_cells_V": {"mean": -0.756, "standard_error": 0.079, "cells": 127, "mean_from_the_stack_with_no_layer": -0.495}, "r2SCAN": {"vacuum_step_hafnia_less_silica_eV": -0.822, "slab_gap_eV": 4.283, "highest_filled_state_shares": {"Si": 0.01, "O": 0.94, "Hf": 0.03, "Ca": 0.01, "Mg": 0.01}, "lowest_empty_state_shares": {"Si": 0.0, "O": 0.42, "Hf": 0.56, "Ca": 0.02, "Mg": 0.0}, "threshold_shift_V": -0.722, "largest_force_left_eV_per_angstrom": 0.489, "dopants": {"Ca": {"effective_coordination_number": 4.68, "oxygen_bond_angstrom": 2.346, "share_of_its_oxygens_on_Si": 0.5, "share_of_its_oxygens_on_Hf": 0.58}, "Mg": {"effective_coordination_number": 4.77, "oxygen_bond_angstrom": 2.021, "share_of_its_oxygens_on_Si": 0.27, "share_of_its_oxygens_on_Hf": 0.91}}, "Si_O_Si_bridges": 44, "oxygens_on_one_Si": 9, "O_O_bonds": 0}, "structure_from_the_learned_potentials": {"cell_angstrom": [10.5, 10.5, 28.0], "elements": "Si O Si Si Si O O O O Si O O Si O O O O O Si O O Si O O Si Si O Si O Si O O O O Si O O Si O Si O O O Si Si O Si Si Si O Si O O O Si O O O O O O O O Si O O O O O Si O O Hf O Hf O O O O O O Hf O O O Hf Hf O Hf O O Hf Hf Hf O O Hf O Hf O O Hf Hf Hf O Hf O O O Hf O O Hf Hf Hf O O O O O O Hf O O Hf O O O O O O O O O O Hf O O Hf Hf O O O O Ca O O O Ca O Ca O Mg Mg Ca O O Ca Ca O", "tags": "0000100111000100000111001101100111011011100001101100001110011011110010002212121222122121222221112111211221222211221221211221112222211111121111111111111111111111", "positions_angstrom": [[8.664, 9.329, 6.09], [10.185, 8.838, 6.029], [7.684, 6.596, 5.943], [7.259, 2.282, 8.369], [8.786, 8.574, 11.082], [2.057, 10.131, 6.011], [5.978, 1.662, 7.575], [2.733, 5.05, 10.757], [6.088, 8.69, 12.51], [2.852, 2.397, 8.912], [9.453, 3.037, 5.096], [3.985, 9.291, 7.486], [4.941, 5.082, 6.116], [0.381, 0.384, 9.576], [10.035, 4.465, 7.345], [1.264, 8.725, 8.074], [8.048, 9.364, 7.61], [1.68, 3.224, 8.142], [7.469, 8.053, 8.409], [3.831, 10.004, 12.616], [3.596, 7.291, 9.42], [1.486, 0.637, 10.798], [6.226, 5.941, 5.6], [8.746, 0.332, 5.479], [5.325, 4.375, 9.017], [3.871, 6.238, 10.647], [8.416, 2.32, 7.253], [7.588, 1.014, 11.145], [4.213, 3.215, 9.153], [5.539, 1.998, 6.029], [4.389, 0.881, 5.759], [0.953, 3.479, 11.964], [10.187, 8.368, 10.243], [7.65, 1.314, 9.569], [3.386, 0.126, 6.8], [2.472, 1.836, 10.386], [0.397, 4.957, 9.781], [2.026, 5.938, 5.963], [8.133, 2.21, 12.028], [5.15, 9.74, 11.721], [6.811, 3.744, 8.931], [6.88, 1.986, 5.106], [7.811, 8.13, 5.341], [4.512, 8.522, 8.787], [0.859, 4.606, 8.259], [6.09, 0.626, 11.669], [1.013, 2.322, 13.143], [1.22, 8.806, 6.453], [1.171, 4.867, 11.208], [5.264, 5.392, 10.296], [9.922, 4.499, 5.716], [8.8, 5.603, 5.321], [1.813, 5.718, 7.564], [5.887, 7.891, 8.268], [10.45, 5.881, 13.761], [2.445, 2.422, 13.906], [8.522, 10.17, 11.416], [4.932, 5.23, 7.719], [3.539, 5.602, 5.498], [1.966, 9.524, 10.655], [0.953, 0.896, 12.282], [0.9, 5.006, 5.2], [4.832, 9.437, 10.111], [0.774, 9.281, 9.499], [7.718, 8.01, 9.984], [8.606, 7.775, 12.415], [4.967, 3.49, 5.805], [1.839, 7.519, 5.71], [0.832, 6.013, 12.316], [8.409, 1.913, 5.682], [7.998, 6.759, 7.557], [3.024, 1.074, 8.044], [6.311, 5.312, 21.378], [7.423, 3.562, 21.088], [4.751, 0.121, 18.666], [10.144, 0.06, 20.89], [9.172, 5.59, 18.125], [7.754, 1.813, 22.902], [0.661, 3.378, 17.112], [4.945, 1.81, 22.854], [10.143, 3.555, 20.886], [3.647, 0.059, 22.477], [3.767, 8.857, 18.722], [2.175, 0.059, 21.085], [7.425, 0.064, 21.088], [2.069, 1.86, 17.713], [1.06, 1.809, 21.367], [3.449, 1.757, 19.151], [1.061, 8.809, 21.37], [2.503, 8.81, 22.9], [2.502, 1.812, 22.893], [8.899, 3.559, 22.475], [1.061, 5.308, 21.368], [4.801, 3.397, 18.749], [0.653, 10.384, 17.14], [8.243, 3.576, 15.762], [6.312, 8.814, 21.376], [3.55, 5.421, 15.147], [10.413, 7.022, 18.747], [5.808, 3.254, 17.044], [4.895, 0.062, 20.894], [4.955, 7.183, 18.704], [0.126, 8.777, 15.624], [8.898, 0.062, 22.477], [7.756, 5.31, 22.904], [10.002, 3.776, 18.747], [10.197, 1.81, 22.846], [4.946, 5.311, 22.853], [2.174, 7.059, 21.086], [6.309, 1.813, 21.377], [5.997, 0.063, 17.01], [3.237, 0.371, 17.015], [3.648, 7.058, 22.478], [3.645, 3.559, 22.477], [9.997, 10.391, 18.779], [10.142, 7.058, 20.886], [4.945, 8.809, 22.85], [0.945, 7.479, 16.978], [2.502, 5.309, 22.899], [1.706, 9.442, 14.689], [6.001, 1.786, 19.235], [8.901, 7.06, 22.478], [7.755, 8.816, 22.904], [0.602, 1.756, 19.186], [2.356, 5.274, 16.55], [0.942, 5.327, 19.272], [4.894, 7.06, 20.893], [10.197, 5.308, 22.843], [4.894, 3.56, 20.894], [2.174, 3.561, 21.082], [10.197, 8.805, 22.846], [8.576, 9.065, 15.664], [0.918, 8.85, 19.296], [6.228, 8.974, 19.226], [3.423, 6.34, 17.833], [7.368, 9.063, 17.374], [5.802, 5.241, 19.16], [7.423, 7.063, 21.093], [7.845, 3.231, 13.752], [7.286, 1.931, 16.794], [3.156, 3.58, 17.437], [6.327, 7.314, 17.193], [6.278, 4.338, 13.335], [9.012, 8.531, 18.484], [7.2, 5.124, 17.163], [8.395, 0.433, 17.781], [0.788, 5.143, 14.972], [9.092, 5.034, 13.551], [3.349, 0.439, 14.618], [10.495, 7.43, 14.203], [2.273, 8.283, 12.792], [7.216, 1.486, 14.754], [10.158, 3.654, 15.496], [2.181, 9.072, 17.71], [7.643, 9.854, 13.724], [10.207, 2.392, 14.065], [4.016, 6.786, 12.129], [6.712, 6.484, 12.373], [4.004, 4.297, 13.413], [8.341, 3.004, 18.247]]}, "structure_after_r2SCAN": {"cell_angstrom": [10.5, 10.5, 28.0], "elements": "Si O Si Si Si O O O O Si O O Si O O O O O Si O O Si O O Si Si O Si O Si O O O O Si O O Si O Si O O O Si Si O Si Si Si O Si O O O Si O O O O O O O O Si O O O O O Si O O Hf O Hf O O O O O O Hf O O O Hf Hf O Hf O O Hf Hf Hf O O Hf O Hf O O Hf Hf Hf O Hf O O O Hf O O Hf Hf Hf O O O O O O Hf O O Hf O O O O O O O O O O Hf O O Hf Hf O O O O Ca O O O Ca O Ca O Mg Mg Ca O O Ca Ca O", "tags": "0000100111000100000111001101100111011011100001101100001110011011110010002212121222122121222221112111211221222211221221211221112222211111121111111111111111111111", "positions_angstrom": [[8.664, 9.329, 6.09], [10.185, 8.838, 6.029], [7.684, 6.596, 5.943], [7.259, 2.282, 8.369], [8.853, 8.604, 11.027], [2.057, 10.131, 6.011], [5.978, 1.662, 7.575], [2.701, 5.172, 10.75], [6.244, 8.786, 12.42], [2.842, 2.394, 8.921], [9.453, 3.037, 5.096], [3.985, 9.291, 7.486], [4.941, 5.082, 6.116], [0.384, 0.447, 9.61], [10.035, 4.465, 7.345], [1.264, 8.725, 8.074], [8.048, 9.364, 7.61], [1.68, 3.224, 8.142], [7.469, 8.053, 8.409], [3.955, 10.061, 12.612], [3.576, 7.322, 9.388], [1.472, 0.697, 10.86], [6.226, 5.941, 5.6], [8.746, 0.332, 5.479], [5.315, 4.365, 9.009], [3.889, 6.282, 10.604], [8.416, 2.32, 7.253], [7.668, 1.031, 11.074], [4.208, 3.208, 9.143], [5.539, 1.998, 6.029], [4.389, 0.881, 5.759], [0.895, 3.684, 11.89], [10.174, 8.421, 10.11], [7.728, 1.265, 9.498], [3.386, 0.126, 6.8], [2.476, 1.87, 10.407], [0.349, 5.022, 9.72], [2.026, 5.938, 5.963], [8.164, 2.253, 11.946], [5.216, 9.778, 11.659], [6.806, 3.726, 8.952], [6.88, 1.986, 5.106], [7.811, 8.13, 5.341], [4.512, 8.522, 8.787], [0.859, 4.606, 8.259], [6.156, 0.672, 11.576], [0.967, 2.6, 13.11], [1.22, 8.806, 6.453], [1.114, 5.069, 11.143], [5.257, 5.414, 10.244], [9.922, 4.499, 5.716], [8.8, 5.603, 5.321], [1.813, 5.718, 7.564], [5.887, 7.891, 8.268], [10.069, 6.649, 13.266], [2.391, 2.794, 13.887], [8.58, 10.176, 11.447], [4.932, 5.23, 7.719], [3.539, 5.602, 5.498], [1.964, 9.6, 10.7], [0.975, 1.096, 12.346], [0.9, 5.006, 5.2], [4.851, 9.462, 10.079], [0.823, 9.35, 9.5], [7.702, 8.066, 9.994], [8.818, 7.582, 12.241], [4.967, 3.49, 5.805], [1.839, 7.519, 5.71], [0.728, 6.334, 12.047], [8.409, 1.913, 5.682], [7.998, 6.759, 7.557], [3.024, 1.074, 8.044], [6.194, 6.104, 20.916], [7.306, 4.354, 20.625], [4.559, 0.898, 18.254], [10.028, 0.851, 20.428], [8.959, 6.34, 17.767], [7.637, 2.605, 22.439], [0.511, 4.248, 16.667], [4.828, 2.601, 22.391], [10.026, 4.347, 20.423], [3.53, 0.851, 22.014], [3.594, 9.638, 18.275], [2.058, 0.85, 20.622], [7.308, 0.856, 20.626], [1.951, 2.719, 17.234], [0.943, 2.601, 20.904], [3.291, 2.606, 18.708], [0.944, 9.601, 20.907], [2.386, 9.602, 22.437], [2.385, 2.604, 22.43], [8.782, 4.351, 22.012], [0.944, 6.1, 20.905], [4.619, 4.228, 18.279], [0.452, 11.043, 16.613], [8.057, 4.111, 15.437], [6.195, 9.605, 20.914], [3.004, 6.338, 14.647], [10.187, 7.8, 18.355], [5.604, 4.071, 16.577], [4.778, 0.854, 20.431], [4.763, 7.952, 18.24], [0.089, 9.394, 15.216], [8.782, 0.853, 22.014], [7.639, 6.102, 22.441], [9.848, 4.553, 18.321], [10.08, 2.602, 22.384], [4.829, 6.103, 22.39], [2.057, 7.851, 20.623], [6.192, 2.604, 20.914], [5.807, 0.735, 16.608], [3.106, 1.19, 16.65], [3.531, 7.85, 22.015], [3.528, 4.351, 22.014], [9.916, 11.139, 18.314], [10.025, 7.85, 20.424], [4.828, 9.601, 22.387], [0.649, 8.029, 16.554], [2.385, 6.101, 22.436], [2.1, 9.668, 14.945], [5.868, 2.574, 18.686], [8.784, 7.852, 22.015], [7.638, 9.608, 22.441], [0.482, 2.532, 18.683], [1.936, 6.143, 16.205], [0.803, 6.116, 18.801], [4.777, 7.852, 20.43], [10.08, 6.099, 22.38], [4.777, 4.351, 20.432], [2.057, 4.353, 20.619], [10.08, 9.596, 22.383], [8.5, 9.569, 15.378], [0.792, 9.607, 18.804], [6.055, 9.722, 18.8], [3.221, 7.173, 17.338], [7.23, 9.774, 17.058], [5.636, 6.029, 18.692], [7.306, 7.855, 20.631], [7.71, 3.549, 13.493], [7.06, 2.633, 16.588], [2.984, 4.454, 16.98], [6.16, 8.055, 16.754], [6.101, 4.563, 13.097], [8.811, 9.31, 18.239], [7.064, 5.861, 16.733], [8.251, 1.135, 17.375], [0.314, 6.05, 14.681], [8.917, 5.379, 13.243], [3.498, 0.838, 14.421], [10.614, 8.238, 13.618], [2.601, 8.158, 13.229], [6.977, 1.98, 14.554], [9.939, 4.392, 15.045], [2.137, 9.834, 17.049], [7.382, 10.422, 13.678], [10.158, 2.749, 14.008], [4.182, 6.84, 12.06], [6.702, 6.577, 12.191], [3.883, 4.73, 13.456], [8.177, 3.752, 17.928]]}, "run_times": ["melt and quench of 2 cells with the learned potential PET-MAD, 64 runs (160 atoms): 1,933 to 5,438 s each on 4 vCPUs (AMD EPYC, Intel Xeon).", "r²SCAN relaxation, 127 runs (160 atoms): 93 to 488 s each on 16 vCPUs (AMD EPYC, Intel Xeon).", "HSE06 single point, 4 runs (160 atoms): 426 to 916 s each on 16 vCPUs (AMD EPYC, Intel Xeon)."]}